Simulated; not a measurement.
{"formula": "SrLa2SbN", "space_group": "P4/mmm", "property": "relaxed structure and formation energy", "method": {"name": "r²SCAN+rVV10", "program": "dft"}, "notes": ["A learned potential took the relaxation's first steps, and DFT finished it. No distortion of lower symmetry was looked for, except any that an order of spins or orbitals brings, so the crystal may be unstable against one.", "The values with spin–orbit coupling rest on a further run, with no atom moved. All the others leave it out.", "The hull is built from a list of measured and predicted phases of these elements, in the same method. Most of those were relaxed by a learned potential and then loosely by DFT, which in a few left the potential's cell as it was.", "The states at the Fermi level are averaged over about 0.1 eV.", "Our list of phases has no other structure of this formula, so none was compared."], "structure": {"cell": {"a": 5.035, "c": 5.186}, "sites": [["Sr", "1a", 0, 0, 0], ["La", "2e", 0, 0.5, 0.5], ["Sb", "1c", 0.5, 0.5, 0], ["N", "1b", 0, 0, 0.5]], "relaxed_in": "r²SCAN+rVV10", "before_relaxation": {"source": "a calculated one from the Alexandria database", "space_group": "P4/mmm", "cell": {"a": 5.055, "c": 5.246}, "sites": [["Sr", "1a", 0, 0, 0], ["La", "2e", 0, 0.5, 0.5], ["Sb", "1c", 0.5, 0.5, 0], ["N", "1b", 0, 0, 0.5]]}}, "values": {"formation_energy_eV_per_atom": -1.195, "energy_above_hull_meV_per_atom": 104, "cohesive_energy_eV_per_atom": 4.79, "band_gap_eV": 0.0, "states_at_fermi_level_per_eV_per_atom": 0.62, "unenhanced_sommerfeld_coefficient_mJ_per_K2_per_mol_of_atoms": 1.46, "density_g_per_cm3": 6.33, "volume_Å3_per_atom": 26.29, "magnetic_order": "none", "formation_energy_with_spin_orbit_eV_per_atom": -1.195, "band_gap_with_spin_orbit_eV": 0.0, "states_at_fermi_level_with_spin_orbit_per_eV_per_atom": 0.62, "dimensions_of_bonding": 3, "is_polar": false, "nearest_neighbours_Å": {"La–N": 2.52, "Sr–N": 2.59, "Sr–Sb": 3.56}, "neighbours": {"Sr": "2 N at 2.59 Å (180° apart), 4 Sb at 3.56 Å and 8 La at 3.61 Å", "La": "2 N at 2.52 Å (180° apart), 4 La at 3.56 Å, 4 Sr at 3.61 Å and 4 Sb at 3.61 Å", "Sb": "4 Sr at 3.56 Å and 8 La at 3.61 Å [cuboctahedron]", "N": "4 La at 2.52 Å and 2 Sr at 2.59 Å [NLa₄Sr₂ octahedron]"}, "lowest_mixture_of_other_formulas": [{"formula": "La4N3", "space_group": "R-3m", "share_of_atoms": 0.42, "formation_energy_eV_per_atom": -1.388, "structure_is_from": "OQMD"}, {"formula": "Sr5Sb3", "space_group": "P6_3/mcm", "share_of_atoms": 0.32, "formation_energy_eV_per_atom": -1.224, "structure_is_from": "the Materials Project"}, {"formula": "La2Sb", "space_group": "I4/mmm", "share_of_atoms": 0.18, "formation_energy_eV_per_atom": -1.091, "structure_is_from": "the Materials Project"}, {"formula": "La2SbN", "space_group": "P4/nmm", "share_of_atoms": 0.08, "formation_energy_eV_per_atom": -1.608, "structure_is_by_analogy": true}], "energy_above_that_mixture_meV_per_atom": 104}, "notes_on_the_results": {"notes": ["The formation energy is relative to fcc Sr (ferromagnetic in r²SCAN+rVV10, unlike the real metal; the moments lower that metal by about 8 meV per Sr atom), double hcp La, rhombohedral Sb and N₂ molecules.", "No lower state came from starting with parallel or opposed spins."], "on_the_method": {"known_error": "On compounds with a large volume per atom in our tests, it missed measured formation enthalpies by 0.06 eV per atom and volumes by 1.7% on average. Its competing phases and elements may have used any of our builds. Put on one zero, their energies agreed within 0.13 meV per atom in nine of ten, but about one magnetic run in fifty ended in another state."}}, "run_times": {"relaxation_and_ground_state": ["The learned potential PET-MAD, first guess at the structure, which DFT may not use (5 atoms): 10 s on 4 vCPUs (AMD EPYC).", "r²SCAN+rVV10 single point, 10 runs: from 5 s (5 atoms, 250 k-points, light settings) to 12 s (10 atoms, 128 k-points, spin-polarised, light settings) on 4 vCPUs (AMD EPYC), summing to 90 s.", "r²SCAN+rVV10 single point, 2 runs (10 atoms, spin-polarised, light settings): 9 s (128 k-points) and 10 s (5×5×5 k-mesh) on 16 vCPUs.", "r²SCAN+rVV10 relaxation (5 atoms, 288 k-points, 4 steps): 10 s on 4 vCPUs (AMD EPYC).", "r²SCAN+rVV10 single point with band energies (5 atoms, 320 k-points, bands at 168 k-points): 10 s on 4 vCPUs (AMD EPYC).", "r²SCAN+rVV10 single point with density of states (5 atoms, 128 k-points, 1,024-point k-mesh for the density of states): 10 s on 4 vCPUs (AMD EPYC).", "r²SCAN+rVV10+SOC single point with density of states (5 atoms, 128 k-points, 1,024-point k-mesh for the density of states): 9 s on 16 vCPUs (AMD EPYC).", "Together these used 16 vCPU-minutes."]}}